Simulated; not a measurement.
{"formula": "PbCl2", "space_group": "Pnma", "property": "an insulator's quasiparticle gap, as photoemission measures it", "method": {"name": "G₀W₀, starting from the crystal as relaxed in r²SCAN+rVV10", "program": "dft", "settings": {"start": "HSE06"}, "as_run": ["G₀W₀ from HSE06, by the DFT code, on the structure that r²SCAN+rVV10 relaxed in the DFT code, with the screening's full dependence on frequency and without spin–orbit coupling or phonons."], "by_quantity": ["band gap, least direct gap: G₀W₀ from HSE06"], "in_general": "One step of many-body perturbation theory corrects a starting functional's band edges for screened exchange and correlation. Excitons, phonons and spin–orbit coupling, which usually lower absorption edges, are left out. Started from r²SCAN it averaged 0.1 eV above 24 simple solids' measured gaps, and started from HSE06 0.3, scattering by 0.2. From r²SCAN, shallow filled d levels left gaps too narrow, by 1.4 eV in CuCl and 0.5 in ZnO, probably partly because our basis is incomplete. The DFT code calculates the quasiparticle levels. Our own scripts extrapolate them in plane waves and k-points, interpolate the corrections onto the crystal's denser bands, and for heavy atoms may estimate spin–orbit coupling from its effect in r²SCAN."}, "notes": ["G₀W₀ from HSE06, by the DFT code, on the structure that r²SCAN+rVV10 relaxed in the DFT code, with the screening's full dependence on frequency and without spin–orbit coupling or phonons."], "caution": "Some of these results are doubtful; see the notes after them.", "values": {"band_gap_by_G₀W₀_from_HSE06_in_eV": 5.83, "least_direct_gap_by_G₀W₀_from_HSE06_in_eV": 5.95, "excess_of_the_least_direct_gap_over_the_band_gap_by_G₀W₀_from_HSE06_in_eV": 0.11}, "structure": {"cell": {"a": 7.565, "b": 4.52, "c": 9.05}, "sites": [["Pb", "4c", 0.2382, 0.25, 0.0966], ["Cl", "4c", 0.0208, 0.25, 0.8382], ["Cl", "4c", 0.1422, 0.25, 0.4247]], "relaxed_in": "r²SCAN+rVV10", "starting_structure": "a measured one from the Crystallography Open Database"}, "notes_on_the_results": {"notes": ["Band gap by G₀W₀: 5.83 eV, indirect, from the zone-boundary point k = (0, 0.5, 0) to a point near k = (0.36, 0.26, 0.02). The least direct gap is 5.95 eV, at a point near k = (0.33, 0.31, 0). Here k is in the reciprocal axes of the conventional cell.", "In HSE06, G₀W₀'s two edge states lie 4.82 eV apart. With bare exact exchange in place of HSE06's exchange and correlation they would lie 10.9 eV apart, so screening takes back 5.0 eV. The quasiparticles' weights Z are 0.80 at the top and 0.84 at the bottom.", "Convergence: 18 k-points, with the screening and the empty bands cut off at 100 eV, give an unconverged 5.54 eV. Extrapolating the mesh, from 12 and 18 points, changes that by 0.00 eV. Extrapolating the basis, by runs with harder PAW files and cutoffs of up to 260 eV on a coarser mesh, from r²SCAN, and by a remainder that is fitted to higher cutoffs in small cells, changes it by +0.30 eV. An edge lies between the mesh's points, where the correction is interpolated. The numerical error is about ±0.07 eV, mostly from the basis.", "Spin–orbit coupling narrows r²SCAN's gap by 0.72 eV."], "on_the_method": {"caveats": ["An edge lies between the mesh's points, where the correction is interpolated. The numerical error is about ±0.07 eV, mostly from the basis."], "uncertainty_of_the_calculation": {"band gap": "0.07 eV"}}}, "run_times": {"this_calculation": ["G₀W₀@HSE06 quasiparticle energies with their ground state (12 atoms, 12 k-points, 759 bands, 100 eV screening cutoff): 69 min on 4 vCPUs (AMD EPYC).", "G₀W₀@HSE06 quasiparticle energies with their ground state (12 atoms, 18 k-points, 759 bands, 100 eV screening cutoff): 12 min on 16 vCPUs (Intel Xeon).", "G₀W₀@r²SCAN quasiparticle energies with their ground state, 3 runs (12 atoms, 2 k-points): from 41 s (759 bands, 100 eV screening cutoff) to 4.2 min (1,561 bands, 165 eV screening cutoff) on 4 vCPUs (AMD EPYC), summing to 6.3 min.", "G₀W₀@r²SCAN quasiparticle energies with their ground state (12 atoms, 2 k-points, 3,018 bands, 260 eV screening cutoff): 11 min on 16 vCPUs (Intel Xeon).", "r²SCAN+rVV10 single point with band energies (12 atoms, 45 k-points, bands at 8 k-points): 11 s on 4 vCPUs (AMD EPYC).", "r²SCAN single point, 2 runs (12 atoms): 5 s (45 k-points) and 18 s (120 k-points) on 4 vCPUs (AMD EPYC).", "r²SCAN single point with band energies, 3 runs (12 atoms, 45 k-points): from 5 s (bands at 73 k-points) to 8 s (bands at 69 k-points) on 16 vCPUs, summing to 18 s.", "r²SCAN single point with band energies, 2 runs (12 atoms, 45 k-points): 5 s (bands at 3 k-points) and 10 s (bands at 10 k-points) on 4 vCPUs (AMD EPYC).", "r²SCAN+SOC single point with band energies (12 atoms, 45 k-points, with a search for the band edges over many further k-points): 2.6 min on 16 vCPUs (AMD EPYC).", "Together these used 12 vCPU-hours."]}}